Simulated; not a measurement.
{"formula": "Hg3S2Cl2", "space_group": "I2_13", "property": "refractive index and optical absorption", "method": {"name": "r²SCAN+rVV10 by independent particles, moved to HSE06's gap, without excitons, local fields, phonons or spin–orbit coupling", "program": "dft", "known_error": "In our tests on 54 crystals with direct gaps over 1.2 eV, it missed the refractive index measured below the gap by 3% on average, while Abbe numbers were about a quarter too high, and absorption near the edge was often only half the measured."}, "notes": ["If p, d or f levels of Hg form a band edge, spin–orbit coupling mixes them, which can brighten a weak or forbidden transition, though not one that parity forbids.", "The onsets share the error of HSE06's gap. In our tests on 150 semiconductors to which it gave 1 to 4 eV, HSE06 missed the measured gap by 0.3 eV on average, and was up to about 1 eV too narrow in ionic ones.", "The remaining notes are on the crystal's structure and ground state.", "The gap in r²SCAN+rVV10 is typically 20 to 30% too narrow, by our tests."], "caution": "The crystal's structure or ground state is in some doubt; see the notes after the results.", "values": {"refractive_index_at_long_wavelengths": 2.26, "electronic_permittivity": 5.13, "refractive_index_at_589_nm": 2.37, "abbe_number": 16, "onset_of_direct_absorption_at_1_per_μm_eV": 3.54, "onset_above_band_gap_eV": 0.39, "onset_of_direct_absorption_at_10_per_μm_eV": 4.1, "direct_absorption_at_589_nm_per_μm": 0, "efficiency_of_an_ideal_solar_cell_0.5_μm_thick_by_direct_absorption_percent": 1.2}, "structure": {"cell": {"a": 8.941}, "sites": [["Hg", "12b", 0.3032, 0, 0.25], ["S", "8a", 0.2681, 0.2681, 0.2681], ["Cl", "8a", 0.0131, 0.0131, 0.0131]], "relaxed_in": "r²SCAN+rVV10", "starting_structure": "a measured one from the Crystallography Open Database"}, "ground_state": {"method": "r²SCAN+rVV10", "program": "dft", "energy_above_hull_meV_per_atom": 0, "magnetic_order": "none"}, "notes_on_the_results": {"notes": ["Every transition is moved up by 0.73 eV, which makes the least direct gap 3.16 eV, as in HSE06. That is also its band gap.", "The transition across r²SCAN+rVV10's least direct gap, at Γ, is forbidden or nearly so: its Kane energy 2|p|²/m is under 0.01 eV. The first transition at that point whose mean Kane energy is 1 eV or more lies 0.51 eV higher.", "Direct absorption that is under 1 per μm, but can still matter in a thick piece, begins at the least direct gap of 3.16 eV.", "Up to 10 eV, the mean ε₂, smoothed, has peaks of 7.3 at 5.1 eV, 8.3 at 6.6 eV, 4.7 at 8.1 eV and 5.0 at 9.4 eV.", "Sunlight (AM1.5G) offers 1.2 mA/cm² above the band gap of 3.15 eV, of which a film 500 nm thick on a mirror, with no reflection at its front, absorbs 0.5. With only the radiative loss of a perfect absorber with that gap, a film's efficiency would be 1.2%.", "The remaining notes are on the crystal's structure and ground state.", "Only estimates put some other structures of this formula higher, so one may still be lower. They rest on stored DFT results in the DFT code's r²SCAN, shifted by a fit to the scale of the DFT code's r²SCAN+rVV10. Only the shift depends on structures that a learned potential relaxed."]}, "run_times": {"this_property": ["HSE06 single point with band energies (14 atoms, 3×3×3 k-mesh, bands at 3 k-points): 79 s on 16 vCPUs (AMD EPYC).", "r²SCAN+rVV10 single point with independent-particle optics, 2 runs (14 atoms, 4×4×4 k-mesh): 26 s (1 k-point for the optics, 25 empty bands) and 2.9 min (65 empty bands) on 4 vCPUs (AMD EPYC).", "Together these used 34 vCPU-minutes."]}}